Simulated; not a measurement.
{"formula": "KAu3TiSe4", "space_group": "P-43m", "property": "relaxed structure and formation energy", "method": {"name": "r²SCAN+rVV10", "program": "dft"}, "notes": ["A learned potential took the relaxation's first steps, and DFT finished it. No distortion of lower symmetry was looked for, except any that an order of spins or orbitals brings, so the crystal may be unstable against one.", "The values with spin–orbit coupling rest on a further run, with no atom moved. All the others leave it out.", "The hull is built from a list of measured and predicted phases of these elements, in the same method. Most of those were relaxed by a learned potential and then loosely by DFT, which in a few left the potential's cell as it was.", "In our tests the cohesive energies of 22 transition metals missed by 0.4 eV per atom on average, and a compound carries its elements' errors in proportion.", "The formation energy is relative to bcc K, fcc Au, ω-Ti (lower in r²SCAN+rVV10 than its usual form) and trigonal Se.", "Our list of phases has no other structure of this formula, so none was compared."], "caution": "Some of these results are doubtful; see the notes after them.", "values": {"formation_energy_eV_per_atom": -0.588, "energy_above_hull_meV_per_atom": 150, "cohesive_energy_eV_per_atom": 3.71, "band_gap_eV": 0.24, "gap_is_direct": false, "least_direct_gap_eV": 0.93, "density_g_per_cm3": 6.73, "volume_Å3_per_atom": 27.26, "magnetic_order": "none", "formation_energy_with_spin_orbit_eV_per_atom": -0.579, "band_gap_with_spin_orbit_eV": 0.16, "least_direct_gap_with_spin_orbit_eV": 0.72, "dimensions_of_bonding": 3, "is_polar": false, "nearest_neighbours_Å": {"Ti–Se": 2.42, "Au–Se": 2.63, "K–Se": 3.0}, "neighbours": {"K": "4 Se at 3.00 Å [KSe₄ tetrahedron]", "Au": "4 Se at 2.63 Å and 2 Ti at 3.13 Å [AuSe₄ tetrahedron, angles 97 to 116°]", "Ti": "4 Se at 2.42 Å and 6 Au at 3.13 Å [TiSe₄ tetrahedron]", "Se": "1 Ti at 2.42 Å, 3 Au at 2.63 Å and 1 K at 3.00 Å"}, "lowest_mixture_of_other_formulas": [{"formula": "KAuSe2", "space_group": "P4/mbm", "share_of_atoms": 0.444, "formation_energy_eV_per_atom": -0.683, "structure_is_from": "the Materials Project"}, {"formula": "TiSe2", "space_group": "P-3m1", "share_of_atoms": 0.333, "formation_energy_eV_per_atom": -1.304, "structure_is_from": "the Materials Project"}, {"formula": "Au", "share_of_atoms": 0.222}], "energy_above_that_mixture_meV_per_atom": 150}, "structure": {"cell": {"a": 6.26}, "sites": [["K", "1a", 0, 0, 0], ["Au", "3c", 0, 0.5, 0.5], ["Ti", "1b", 0.5, 0.5, 0.5], ["Se", "4e", 0.2769, 0.2769, 0.2769]], "relaxed_in": "r²SCAN+rVV10", "before_relaxation": {"source": "a calculated one from the Open Quantum Materials Database", "space_group": "P-43m", "cell": {"a": 6.367}, "sites": [["K", "1a", 0, 0, 0], ["Au", "3c", 0, 0.5, 0.5], ["Ti", "1b", 0.5, 0.5, 0.5], ["Se", "4e", 0.2787, 0.2787, 0.2787]]}}, "notes_on_the_results": {"notes": ["With a gap as narrow as this crystal's, r²SCAN+rVV10 can put the wrong valley lowest, as it does in Ge.", "Through its 4 Se, Au shares edges with 2 Ti, and corners with 8 Au (Au–Se–Au 115°). Through its 4 Se, Ti shares edges with 6 Au. That count leaves out K.", "No moments survive from a start with parallel spins.", "The band gap is indirect, from R to Γ. The least direct gap lies at Γ.", "In r²SCAN+rVV10, a gap as narrow as this crystal's is often half the real one, or less."], "on_the_method": {"known_error": "On compounds with a large volume per atom in our tests, it missed measured formation enthalpies by 0.06 eV per atom and volumes by 1.7% on average. Its competing phases and elements may have used any of our builds. Put on one zero, their energies agreed within 0.13 meV per atom in nine of ten, but about one magnetic run in fifty ended in another state."}}, "run_times": {"relaxation_and_ground_state": ["The learned potential PET-MAD, first guess at the structure, which DFT may not use (9 atoms): 11 s on 4 vCPUs (AMD EPYC).", "r²SCAN+rVV10 single point, 3 runs (9 atoms): from 8 s (54 k-points) to 17 s (54 k-points, spin-polarised) on 4 vCPUs (Intel Xeon), summing to 41 s.", "r²SCAN+rVV10 relaxation (9 atoms, 5×5×5 k-mesh, 4 steps): 14 s on 4 vCPUs (Intel Xeon).", "r²SCAN+rVV10 single point with band energies, 2 runs (9 atoms, 5×5×5 k-mesh): 11 s (bands at 11 k-points) and 20 s (bands at 36 k-points) on 4 vCPUs (Intel Xeon).", "r²SCAN+rVV10+SOC single point with band energies (9 atoms, 54 k-points, bands at 8 k-points): 13 s on 16 vCPUs (Intel Xeon).", "Together these used 9.9 vCPU-minutes."]}}